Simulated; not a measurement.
{"formula": "InAs2Se6", "space_group": "C2/c", "property": "phonon spectrum", "method": {"name": "harmonic phonons by finite displacements in r²SCAN+rVV10", "program": "Our DFT code for the forces and phonopy 4.13 for the interpolation, with our own scripts for the force constants and sums", "known_error": "In our tests of r²SCAN, 11 of 136 crystals with a measured structure had an imaginary mode, and in 7 crystals whose lowest mode was at 20i to 73i cm⁻¹, VASP's lay within 9 cm⁻¹ of it."}, "notes": ["The force constants are from frozen waves at 6 distinct wavevectors, on a superlattice that is at least 15 Å across.", "The electrons are smeared by 0.15 eV, which weakens any anomaly that comes from the Fermi surface.", "The zone's boundary is listed only where a wave doubles the cell.", "The dispersion's lines are in the reciprocal axes of the conventional cell, and run from Γ up to the wave that doubles the primitive cell. A point with * is interpolated, which is least sure for the lowest branches, and can make a real mode imaginary.", "A negative frequency is an imaginary one.", "Wavevectors q are in the reciprocal axes of the conventional cell."], "caution": "Some of these results are doubtful; see the notes after them.", "structure": {"cell": {"a": 13.681, "b": 12.244, "c": 7.869, "beta": 123.3}, "sites": [["In", "4e", 0, 0.1503, 0.25], ["As", "8f", 0.1968, 0.4039, 0.4884], ["Se", "8f", 0.0636, 0.4476, 0.9856], ["Se", "8f", 0.1388, 0.2501, 0.5955], ["Se", "8f", 0.1415, 0.0445, 0.1855]], "relaxed_in": "r²SCAN+rVV10", "starting_structure": "a calculated one from the Alexandria database"}, "values": {"has_imaginary_modes": null, "highest_frequency_cm-1": 317, "optical_frequencies_at_gamma_cm-1": null, "frequencies_at_zone_boundary_cm-1": null, "dispersion_cm-1": null, "density_of_states": null, "mean_frequency_cm-1": null, "zero_point_energy_meV_per_atom": null, "vibrational_entropy_J_per_K_mol_atoms": null, "isochoric_heat_capacity_J_per_K_mol_atoms": null}, "ground_state": {"method": "r²SCAN+rVV10", "program": "our DFT code", "energy_above_hull_meV_per_atom": 109, "magnetic_order": "none"}, "notes_on_the_results": {"notes": ["The imaginary modes weren't calculated again with more k-points, although too few can make one where the bands are steep.", "It isn't settled whether any mode is imaginary. The lowest calculated mode is 40i cm⁻¹ at Γ. It has 81% of its kinetic energy on Se and 19% on As. Se moves furthest.", "This metal's bands cross so steeply that the k-mesh of its ground state shows a gap. In our test on such a metal, KMo₃Se₃, a strongly imaginary mode vanished with three times the k-points along its chains, so only the highest frequency counts as a value.", "The sums over the modes don't count as values, since they need every mode to be real, which is in doubt. With every imaginary mode, which is 0.8% of all, taken as a real one of the same size, the sums over the zone give a mean frequency of 133 cm⁻¹, a zero-point energy of 24.8 meV per atom, and at 298 K an entropy of 43.1 and a heat capacity of 23.8 J/(K·mol of atoms). The lowest gap in the spectrum runs from 127 to 166 cm⁻¹.", "It's calculated as a metal, without LO–TO splitting, so if the real crystal has a gap, the top of each band of modes may be too low.", "The remaining notes are on the crystal's structure and ground state.", "The crystal's relaxation moved far from the starting structure.", "The ground state's bands, in r²SCAN+rVV10, touch or overlap only slightly, and that functional can close a real gap."]}, "run_times": {"this_property": ["Our DFT code, r²SCAN+rVV10 single point, 125 runs: from 25 s (18 atoms, 96 k-points) to 2.1 min (36 atoms, 48 k-points) on 16 vCPUs (AMD EPYC), summing to 2.7 h.", "phonopy, phonon spectrum and thermal properties from given force constants (18 atoms): 2 s on 4 vCPUs (AMD EPYC).", "phonopy, phonon density of states from given force constants (18 atoms): 2 s on 4 vCPUs (AMD EPYC).", "phonopy, phonon dispersion from given force constants (18 atoms): 2 s on 4 vCPUs (AMD EPYC).", "Together these used 43 vCPU-hours."]}}